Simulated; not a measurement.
{"formula": "AgCuZnSnTe4", "space_group": "I-4", "property": "phonon spectrum", "method": {"name": "harmonic phonons by finite displacements in r²SCAN+rVV10", "program": "The DFT code for the forces and phonopy 4.13 for the dynamical matrices, with our own scripts for the force constants, their interpolation and the sums", "known_error": "In our tests on crystals that r²SCAN makes metals without moments, the entropy at 298 K was typically 2% from the measured one and at worst 13% too low (13 crystals), the highest optical frequency at Γ, without any longitudinal shift, typically 4% and at worst 14% (14), and the zone's boundary wasn't tested. Those tests had phonopy's usual interpolation, and not this one, which hasn't been tested against measurement. It's least sure for the softest sound waves, which it can make too stiff or too soft, and so for the displacements, above all in layers, chains or molecules."}, "notes": ["The force constants are from frozen waves at 4 distinct wavevectors, on a superlattice that is at least 12 Å across.", "The electrons are smeared by 0.15 eV, which weakens any anomaly that comes from the Fermi surface.", "The sums over the modes are given whether or not the crystal survives to each temperature, and leave out anharmonicity, thermal expansion and the electrons' part.", "The k-points can move a metal's low modes far: in our tests a denser mesh raised one by half in one metal, and made a large imaginary one real in another.", "An instability that the Fermi surface causes between the calculated wavevectors could be missed, as could a weak one to a uniform strain.", "The Debye temperature is that of a Debye spectrum with the same mean frequency, and can lie far from the usual one, which rests on the sound waves.", "Wavevectors q are in the reciprocal axes of the conventional cell.", "The values leave out spin–orbit coupling.", "The remaining notes are on the crystal's structure and ground state.", "r²SCAN+rVV10 puts Cu's and Ag's filled d levels too high, so such a compound's gap is typically 0.6 to 1.1 eV too narrow, and can close."], "caution": "Some of these results are doubtful; see the notes after them.", "values": {"has_imaginary_modes": false, "highest_frequency_cm-1": 199, "optical_frequencies_at_gamma_cm-1": [38, 38, 48, 64, 67, 67, 124, 126, 128, 128, 130, 140, 157, 157, 168, 168, 174, 175, 175, 176, 191], "frequencies_at_zone_boundary_cm-1": {"q = (1/2, 1/2, 0)": [28, 32, 34, 36, 36, 44, 58, 62, 100, 104, 116, 119, 135, 144, 149, 157, 160, 165, 169, 172, 174, 180, 182, 188], "q = (0, 0, 1)": [33, 33, 35, 42, 42, 48, 53, 53, 80, 88, 132, 132, 134, 140, 144, 159, 159, 169, 169, 169, 175, 178, 178, 199], "q = (1/2, 0, 1/2)": [35, 38, 43, 48, 55, 56, 63, 66, 85, 94, 113, 118, 131, 138, 147, 161, 161, 168, 170, 172, 176, 178, 181, 183]}, "dispersion_cm-1": {"(ζ, 0, 0)": {"ζ = 0": [0, 0, 0, 38, 38, 48, 64, 67, 67, 124, 126, 128, 128, 130, 140, 157, 157, 168, 168, 174, 175, 175, 176, 191], "ζ = 1/4*": [24, 26, 42, 43, 46, 50, 56, 65, 70, 115, 118, 125, 132, 136, 141, 159, 160, 167, 171, 173, 174, 177, 178, 186], "ζ = 1/2*": [33, 39, 42, 46, 57, 58, 61, 65, 82, 102, 105, 124, 127, 139, 147, 161, 162, 168, 170, 174, 175, 178, 181, 182], "ζ = 3/4*": [34, 36, 41, 47, 49, 51, 56, 57, 87, 91, 116, 128, 132, 139, 147, 160, 161, 168, 170, 172, 175, 177, 180, 192], "ζ = 1": [33, 33, 35, 42, 42, 48, 53, 53, 80, 88, 132, 132, 134, 140, 144, 159, 159, 169, 169, 169, 175, 178, 178, 199]}, "(ζ, ζ, 0)": {"ζ = 0": [0, 0, 0, 38, 38, 48, 64, 67, 67, 124, 126, 128, 128, 130, 140, 157, 157, 168, 168, 174, 175, 175, 176, 191], "ζ = 1/8*": [14, 18, 33, 39, 44, 49, 58, 65, 70, 119, 120, 127, 132, 135, 139, 158, 159, 168, 169, 173, 174, 176, 177, 189], "ζ = 1/4*": [25, 34, 39, 41, 49, 54, 61, 63, 68, 114, 115, 124, 133, 138, 143, 159, 161, 167, 170, 173, 175, 177, 179, 186], "ζ = 3/8*": [31, 35, 37, 40, 45, 46, 52, 65, 87, 110, 115, 121, 135, 142, 147, 159, 160, 165, 170, 172, 176, 179, 180, 186], "ζ = 1/2": [28, 32, 34, 36, 36, 44, 58, 62, 100, 104, 116, 119, 135, 144, 149, 157, 160, 165, 169, 172, 174, 180, 182, 188]}, "(0, 0, ζ)": {"ζ = 0": [0, 0, 0, 38, 38, 48, 64, 67, 67, 124, 126, 128, 128, 130, 140, 157, 157, 168, 168, 174, 175, 175, 176, 191], "ζ = 1/4*": [12, 12, 22, 39, 39, 46, 62, 65, 65, 122, 126, 129, 129, 131, 141, 158, 158, 168, 168, 174, 175, 175, 176, 192], "ζ = 1/2*": [23, 23, 40, 40, 40, 47, 57, 60, 60, 113, 130, 130, 130, 134, 142, 158, 158, 168, 168, 172, 175, 176, 176, 195], "ζ = 3/4*": [30, 30, 37, 41, 41, 51, 55, 55, 66, 100, 132, 132, 133, 138, 143, 159, 159, 169, 169, 170, 175, 177, 177, 198], "ζ = 1": [33, 33, 35, 42, 42, 48, 53, 53, 80, 88, 132, 132, 134, 140, 144, 159, 159, 169, 169, 169, 175, 178, 178, 199]}}, "density_of_states": {"bin_width_cm-1": 10, "percent_of_modes": [0, 0, 2, 9, 10, 8, 5, 1, 1, 2, 3, 6, 3, 8, 5, 4, 11, 16, 6, 1]}, "mean_frequency_cm-1": 115, "mean_frequency_by_element_cm-1": {"Ag": 85, "Cu": 129, "Zn": 130, "Sn": 126, "Te": 112}, "debye_temperature_of_the_mean_frequency_K": 220, "widest_gap_cm-1": 8, "branch_groups": [{"branches": 15, "range_cm-1": [0, 149], "kinetic_energy_percent": {"Te": 55, "Ag": 19}}, {"branches": 9, "range_cm-1": [157, 199], "kinetic_energy_percent": {"Te": 41, "Zn": 20, "Cu": 19, "Sn": 19}}], "zero_point_energy_meV_per_atom": 21.4, "vibrational_free_energy_meV_per_atom": {"50 K": 20, "100 K": 12, "200 K": -16, "298 K": -56, "600 K": -224, "1000 K": -506}, "vibrational_entropy_J_per_K_mol_atoms": {"50 K": 8.5, "100 K": 19.5, "200 K": 34.5, "298 K": 44.0, "600 K": 61.2, "1000 K": 73.8}, "isochoric_heat_capacity_J_per_K_mol_atoms": {"50 K": 11.8, "100 K": 19.4, "200 K": 23.3, "298 K": 24.2, "600 K": 24.8, "1000 K": 24.9}, "isochoric_specific_heat_at_298_K_J_per_g_K": 0.223, "mean_on_site_force_constant_N_per_m": {"Ag": 60, "Cu": 73, "Zn": 76, "Sn": 137, "Te": 116}, "rms_displacement_along_one_axis_at_298_K_Å": {"Ag": 0.162, "Cu": 0.14, "Zn": 0.133, "Sn": 0.113, "Te": 0.118}, "rms_displacement_along_one_axis_at_0_K_Å": {"Ag": 0.052, "Cu": 0.053, "Zn": 0.052, "Sn": 0.041, "Te": 0.041}, "rms_displacement_by_axis_at_298_K_Å": {"Ag": {"c": 0.175, "perpendicular to c": 0.155}, "Cu": {"c": 0.136, "perpendicular to c": 0.142}, "Zn": {"c": 0.133, "perpendicular to c": 0.133}, "Sn": {"c": 0.113, "perpendicular to c": 0.113}, "Te": {"c": 0.115, "perpendicular to c": 0.12}}}, "structure": {"cell": {"a": 6.198, "c": 12.423}, "sites": [["Ag", "2a", 0, 0, 0], ["Cu", "2b", 0, 0, 0.5], ["Zn", "2c", 0, 0.5, 0.25], ["Sn", "2d", 0, 0.5, 0.75], ["Te", "8g", 0.2263, 0.2468, 0.3807]], "relaxed_in": "r²SCAN+rVV10", "starting_structure": "a calculated one from the Open Quantum Materials Database"}, "ground_state": {"method": "r²SCAN+rVV10", "program": "dft", "energy_above_hull_meV_per_atom": 26, "magnetic_order": "none"}, "notes_on_the_results": {"notes": ["For the interpolation, each force constant is shared among its pair's periodic images, with weights that fall as the seventh power of their distance, and the shares are then adjusted to meet Born and Huang's conditions of rotational invariance and zero stress. That leaves the modes at the superlattice's own wavevectors as they were calculated.", "The zone's boundary is listed only where a wave doubles the cell. The softest mode there has 51% of its kinetic energy on Te, 37% on Ag and 12% on Cu, and moves the atoms mostly perpendicular to c. Ag moves furthest.", "It's calculated as a metal, without LO–TO splitting, so if the real crystal has a gap, the top of each band of modes may be too low.", "The dispersion's lines are in the reciprocal axes of the conventional cell, and run from Γ up to the wave that doubles the primitive cell. A point with * is interpolated, which is least sure for the lowest branches, and can make a real mode imaginary, or an imaginary one real."]}, "run_times": {"this_property": ["r²SCAN+rVV10 single point, 59 runs: from 24 s (8 atoms, 8×8×8 k-mesh) to 3.4 min (16 atoms, 256 k-points) on 16 vCPUs, summing to 71 min.", "phonopy, phonon spectrum and thermal properties from given force constants (8 atoms): 1 s on 4 vCPUs (Intel Xeon).", "phonopy, phonon spectrum and thermal properties from given force constants (8 atoms): 2 s on 1 vCPU (Intel Xeon).", "phonopy, phonon density of states from given force constants (8 atoms): 1 s on 1 vCPU (Intel Xeon).", "phonopy, phonon dispersion from given force constants (8 atoms): 1 s on 1 vCPU (Intel Xeon).", "Together these used 19 vCPU-hours."]}}